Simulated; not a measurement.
{"formula": "Li2AgMnBr6", "space_group": "P1", "property": "magnetic ground state among collinear orders", "method": {"name": "r²SCAN+U+rVV10 (U = 1.7 eV on Mn)", "program": "dft", "known_error": "On oxides and halides with a U in our tests, it told rightly whether a magnet has a net moment or is an antiferromagnet in 158 of 184, missed measured ordered moments by 0.3 μB on average, and gave an order to 10 of 11 that really have none. Its competing phases and elements may have used any of our builds. Put on one zero, their energies agreed within 0.13 meV per atom in nine of ten, but about one magnetic run in fifty ended in another state."}, "notes": ["The moments are spins alone, and a site's is that within a sphere whose radius is about 0.4 of its atom's shortest bond.", "A label such as Br2 counts that element's sites, in the structure's order.", "The polarisation is averaged over about 0.1 eV."], "caution": "Some of these results are doubtful; see the notes after them.", "values": {"magnetic_order": "ferromagnetic", "kind_of_order_is_decided_in_this_method": true, "net_moment_μB_per_formula_unit": 4.0, "magnetisation_T": 0.19, "site_moments_μB": {"Ag": -0.22, "Mn": 4.35, "Br2": -0.04, "Br3": -0.07, "Br4": -0.08, "Br5": -0.07, "Br6": -0.07}, "spin_polarisation_at_fermi_level_percent": 100, "whole_band_gap_of_the_insulating_spin_eV": 3.67, "list_of_orders": [{"order": "parallel spins", "energy_meV_per_magnetic_atom": 0}, {"order": "spins opposed in half of the Mn–Mn pairs at 6.67 Å, none at 7.23 Å and all at 7.26 Å", "energy_meV_per_magnetic_atom": 21}, {"order": "spins opposed in all of the Mn–Mn pairs at 6.67 Å, none at 7.23 Å and all at 7.26 Å", "energy_meV_per_magnetic_atom": 84}, {"order": "spins opposed in half of the Mn–Mn pairs at 6.67 Å, none at 7.23 Å and none at 7.26 Å", "energy_meV_per_magnetic_atom": 87}]}, "structure": {"cell": {"a": 6.675, "b": 6.822, "c": 7.226, "alpha": 63.83, "beta": 62.84, "gamma": 59.2}, "sites": [["Li", "1a", 0, 0, 0], ["Li", "1a", 0.4867, 0.4901, 0.5165], ["Ag", "1a", 0.1854, 0.1884, 0.4459], ["Mn", "1a", 0.683, 0.6822, 0.9552], ["Br", "1a", 0.0745, 0.7655, 0.7336], ["Br", "1a", 0.2865, 0.6074, 0.2086], ["Br", "1a", 0.4203, 0.0804, 0.7204], ["Br", "1a", 0.596, 0.9103, 0.2184], ["Br", "1a", 0.7726, 0.4174, 0.7245], ["Br", "1a", 0.9071, 0.2823, 0.2203]], "relaxed_in": "r²SCAN+U+rVV10 (U = 1.7 eV on Mn)", "starting_structure": "a calculated one from the Alexandria database"}, "ground_state": {"method": "r²SCAN+U+rVV10", "program": "dft", "energy_above_hull_meV_per_atom": 34}, "notes_on_the_results": {"notes": ["By their coarse meshes of k-points, the list's energies can be several meV off.", "This is the lowest state found from 21 collinear starts. The list's distances and energies, per Mn, are from rougher runs with fewer k-points, on the structure relaxed from parallel spins. With the two compared states relaxed and with the full k-points, the best other state lies 12.7 meV per Mn higher. The list leaves out further states, from +90 up.", "The best other state, which lay at +21 meV per Mn in the rougher runs, has relaxed into a structure that differs from the ground state's by a strain of up to 1.6% and shifts of up to 0.05 Å. A start with parallel spins that is relaxed from there reaches no clearly lower form.", "The electrons with a U may settle in several states, and this is the lowest that a search found in this cell.", "It is a half-metal, with its gap in the minority spin.", "The crystal comes out as a metal with its U, which suits insulators: a U favours moments, and an order of charges or orbitals that would open a gap can be missed."]}}